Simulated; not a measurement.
{"film": "amorphous La₂Hf₂O₇", "gas": "H₂O", "method": "Plane-wave PAW DFT in VASP 6.6.1, at Γ, in fixed periodic cells with one neutral molecule or atom of the gas. The learned potential PET-MAD-S 1.6, with D3, proposed the sites and paths, and chose the optimiser's steps. Any structure here was then relaxed on r²SCAN+rVV10's own forces, with a cutoff of 400 eV and VASP's standard PAW datasets for most non-metals. Those settings also gave the vibrations, and leave multiple bonds such as N₂'s about 1% too long. Energies are single points at those structures, with more accurate datasets and a cutoff of 600 eV, in r²SCAN+rVV10, rev-vdW-DF2, PBE0-D3(BJ) and r²SCAN. The last lacks long-range dispersion, and any of them may prefer another site or path than the first's. Spin is assumed to be absent. Energies have no zero-point or thermal term, unless they say so.", "cells": "The film is modelled by 6 periodic cells, with no surface, which were chosen from 8 for a low energy and a wide gap. First the learned potential PET-MAD-S 1.6 quenched them from the melt at a median of about 80 K/ps, with springs to keep hot anions from pairing. r²SCAN, in an earlier build of our DFT code, then aged each by keeping whichever of over 100 local disturbances lowered it, and r²SCAN+rVV10 relaxed it to zero stress. This case tried 5 of them, with their atoms relaxed again in VASP.", "check_against_measurements": "This case has no verdict of its own. r²SCAN+rVV10's medians, with zero-point energy, were compared with measurements by marks that were set beforehand. Plain, melt-quenched amorphous SiO₂ passes, against silica glass. For He, Ne, H₂, O₂, Ar and N₂ the barriers to diffusion are off by 0.11 eV (14%) on average, and the permeabilities, at 200 to 1,000 °C, by a factor of 5. With Kr too, the permeabilities' activation energies are off by 0.16 eV (19%). Ar's barriers are too high, and O₂'s and N₂'s too low. SiO₂ of ordinary density that was built by bond switching is too open: its permeabilities are about 30 times too high, and their activation energies just miss their mark of 25%. A looser set of four barriers to diffusion, whose real films may differ from these cells, is off by 44%, and misses its mark of 35%. He's in amorphous ZrSiO₄ is within 1%, and water's is too low by under 10% in SiO₂ and by about a quarter in porous SiCOH, but H₂'s in hydrogenated carbon is six times too high. Against membranes that probably have pores or defects, with no mark, the activation energies of He and H₂ in SiC:H are six to eight times too high, and in the most methylated SiCOH, He's is about 20% too high and CO₂'s a third of the measured one. So a deposited film may pass a gas far more easily than these cells do.", "known_errors": "These are of the barrier to permeation in r²SCAN+rVV10, with percentages of the values' mean size. A case's cells scatter by 0.42 eV (37%) on average, as a standard deviation, so a median of five is itself rough. In cells of 22 films, nearly all of light elements, eight k-points or single points in a second code (our DFT code) each moved it by under 0.01 eV (under 1%) on average. Relaxing at the final settings moved it by 0.02 eV (1%), mostly through one cell that fell by a fifth. In the learned potential, eight copies of the cell with one molecule lowered it by 0.04 eV (3%) on average, and by up to 0.12 eV, in the 20 that converged. A harder search from another seed gave the same value, to 0.03 eV, in 24 of 28 cells, a lower one in two, a higher one in one, and no path in one. ", "film_alone": {"atoms_in_a_cell": {"Hf": 20, "La": 20, "O": 70}, "density_g_per_cm3": 7.75, "median_gap_at_Γ_eV": {"r²SCAN+rVV10": 4.24, "rev-vdW-DF2": 3.59, "PBE0-D3(BJ)": 5.96, "r²SCAN": 4.13}}, "definitions": "A cell's path is the lowest that was found on which the gas can go on without end, in any one direction, through the periodic film. A window is a narrow place between two voids, and a top is a maximum of the energy along a path. The barrier to permeation is the highest top's energy minus the free gas's, and is negative where the whole path lies below that. The barrier to diffusion is that top's energy minus the cell's lowest site's, for a gas that has come to equilibrium among the sites. The gas has to stay whole, with no new covalent bond, though it may bind to a metal's ion, and H₂O, NH₃, HF and H₂ to any cation. Nothing here includes pinholes, cracks, grain boundaries, pores wider than a cell or transport after a reaction, any of which can carry far more in a real film.", "cells_with_a_value": 0, "doubts": ["Some of these results are doubtful; see the notes after them."], "notes_on_the_results": {"doubts": ["The gas broke up or bonded to the film in 162 of the learned potential's 304 relaxations to a site. Those runs are left out. Many starts force it into tight places, so that share isn't a likelihood. Such a reaction could hold it more tightly, or carry it through in another form. A path also has to go round any hop in which it reacts, which can make the barrier far higher.", "There is no value in cells 1, 4 and 5. The film's own relaxation didn't converge.", "There is no value in cells 2 and 3. The learned potential found no endless path on which the gas that it was shown stays whole, so DFT had none to try."]}, "run_times": ["r²SCAN+rVV10 relaxation and vibrations of the free gas, in VASP (3 atoms): 507 s on 16 vCPUs (Intel Xeon).", "single points in r²SCAN+rVV10, then rev-vdW-DF2, then r²SCAN, then PBE0-D3(BJ), in VASP, 5 runs (3 to 113 atoms): 158 to 26,158 s each on 16 vCPUs (AMD EPYC, Intel Xeon).", "a relaxation of the film alone, in VASP, with no result, 4 runs: 7,528 to 19,543 s each on 16 vCPUs (AMD EPYC, Intel Xeon).", "r²SCAN+rVV10 relaxation of the film alone, in VASP, 2 runs (110 atoms): 914 to 8,326 s each on 16 vCPUs (AMD EPYC).", "the search for sites and paths with the learned potential PET-MAD-S 1.6, 2 runs (113 atoms): 1,092 to 1,613 s each on 16 vCPUs (AMD EPYC, Intel Xeon).", "r²SCAN+rVV10 relaxation of the gas at a site, in VASP, 6 runs (113 atoms): 631 to 13,890 s each on 16 vCPUs (AMD EPYC, Intel Xeon).", "single points in r²SCAN+rVV10, in VASP, 2 runs (110 atoms): 4,163 to 5,527 s each on 16 vCPUs (AMD EPYC, Intel Xeon).", "the gas's vibrations in the held film, in VASP, with no result as it passed its time limit, 2 runs: 14,404 s each on 16 vCPUs (AMD EPYC, Intel Xeon).", "r²SCAN+rVV10 vibrations of the gas in the held film, in VASP, 2 runs (113 atoms): 9,138 to 12,093 s each on 32 vCPUs (AMD EPYC, Intel Xeon)."]}